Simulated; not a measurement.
{"formula": "C19H14NOPS", "space_group": "P-1", "property": "spin–orbit splittings at the band edges", "method": {"name": "r²SCAN with spin–orbit coupling", "program": "dft", "known_error": "In our tests on 11 semiconductors with no atom heavier than tellurium, r²SCAN's split-off energies were typically 5% under the measured ones (in Carrier and Wei, arXiv:cond-mat/0403409), while its gaps are usually too narrow, and its spin splittings have had only one test against measurement (Sakano et al., arXiv:1205.3005)."}, "notes": ["The bands, and so the gap, were made self-consistent with spin–orbit coupling, with no atom moved.", "The crystal has an inversion, which with time reversal keeps every level twofold, so no band's spins are split.", "Coordinates of k are in the reciprocal axes of the conventional cell.", "The remaining notes are on the crystal's structure and ground state.", "In a crystal of molecules, the gap in r²SCAN+rVV10 was typically 35 to 45% narrower than by G₀W₀ in our tests."], "values": {"r²SCAN_gap_without_the_coupling_eV": 3.37, "r²SCAN_gap_with_the_coupling_eV": 3.37, "valence_top_at": "zone-boundary point k = (0.5, 0, 0)", "conduction_bottom_at": "zone-boundary point k = (0.5, 0, −0.5)", "valence_spin_splitting_meV": 0, "valence_spin_splitting_coefficient_α_eV_Å": 0, "conduction_spin_splitting_meV": 0, "conduction_spin_splitting_coefficient_α_eV_Å": 0}, "structure": {"cell": {"a": 8.192, "b": 10.285, "c": 10.414, "alpha": 110.66, "beta": 89.01, "gamma": 105.67}, "sites": [["C", "2i", 0.0406, 0.0657, 0.2577], ["C", "2i", 0.1255, 0.6774, 0.3045], ["C", "2i", 0.1255, 0.565, 0.3493], ["C", "2i", 0.1248, -0.0072, 0.151], ["C", "2i", 0.1333, 0.1815, 0.3715], ["C", "2i", 0.2076, 0.8203, 0.3871], ["C", "2i", 0.2061, 0.5945, 0.477], ["C", "2i", 0.2515, 0.388, 0.9909], ["C", "2i", 0.302, 0.2625, 0.9532], ["C", "2i", 0.2873, 0.4698, 0.9066], ["C", "2i", 0.2877, 0.8501, 0.5146], ["C", "2i", 0.2862, 0.7372, 0.5607], ["C", "2i", 0.3015, 0.0351, 0.1576], ["C", "2i", 0.3098, 0.2253, 0.3787], ["C", "2i", 0.3445, 0.6288, 0.7752], ["C", "2i", 0.3877, 0.2191, 0.8345], ["C", "2i", 0.3719, 0.4257, 0.7857], ["C", "2i", 0.3937, 0.1515, 0.2714], ["C", "2i", 0.4227, 0.299, 0.7501], ["H", "2i", 0.0971, 0.9659, 0.7493], ["H", "2i", 0.0609, 0.6549, 0.2057], ["H", "2i", 0.0534, 0.9038, 0.0616], ["H", "2i", 0.0614, 0.4537, 0.2859], ["H", "2i", 0.0672, 0.2374, 0.4548], ["H", "2i", 0.1885, 0.4224, 0.0841], ["H", "2i", 0.2074, 0.9079, 0.3524], ["H", "2i", 0.2058, 0.5066, 0.5114], ["H", "2i", 0.2764, 0.1966, 0.0167], ["H", "2i", 0.3491, 0.9616, 0.5797], ["H", "2i", 0.3668, 0.9803, 0.0731], ["H", "2i", 0.3814, 0.3174, 0.4661], ["H", "2i", 0.4265, 0.1211, 0.8114], ["H", "2i", 0.4903, 0.2675, 0.659], ["P", "2i", 0.3802, 0.7897, 0.7328], ["O", "2i", 0.3111, 0.8972, 0.8387], ["N", "2i", 0.4022, 0.5184, 0.7144], ["S", "2i", 0.247, 0.6319, 0.9269]], "relaxed_in": "r²SCAN+rVV10", "starting_structure": "a measured one from the Crystallography Open Database"}, "ground_state": {"method": "r²SCAN+rVV10", "program": "dft", "energy_above_hull_meV_per_atom": 207, "magnetic_order": "none"}, "notes_on_the_results": {"notes": ["Without the coupling, neither edge is a threefold level that lies clear of the other bands, so no split-off energy is given.", "The remaining notes are on the crystal's structure and ground state.", "Its volume ends 6% smaller than in the measured structure from which it began. The calculation leaves out thermal and zero-point expansion."]}, "run_times": {"this_property": ["r²SCAN single point, 2 runs (74 atoms): 24 s (12 k-points) and 50 s (60 k-points) on 16 vCPUs (Intel Xeon).", "r²SCAN single point with band energies, 2 runs (74 atoms, 12 k-points): 87 s (bands at 69 k-points) and 99 s (bands at 53 k-points) on 16 vCPUs (Intel Xeon).", "r²SCAN+SOC single point with band energies (74 atoms, 12 k-points, with a search for the band edges over many further k-points): 28 s on 16 vCPUs (AMD EPYC).", "Together these used 77 vCPU-minutes."]}}